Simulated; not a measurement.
{"formula": "Mg2Si", "space_group": "Fm-3m", "property": "point defect", "of": {"defect": "Al on Si's site"}, "method": {"name": "r²SCAN supercell at one k-point, searched from several starting structures in PBEsol, corrected for its size, and set against HSE06's band edges, with the energies of the states that are stable or nearly so from a larger supercell of 108 atoms", "program": "VASP 6.6.1, with our DFT code for the band edges and the permittivity, and pydefect 0.10.1 for the correction", "known_error": "Twenty-four acceptors' levels were 0.26 eV from measured ones on average, and mostly too deep; formation energies were 0.5 eV off for Schottky and Frenkel pairs, nearly all in halides, and a like calculation of neutral oxygen vacancies was 0.8 eV off; those tests had no larger supercell, with which 21 acceptors' error fell from 0.22 to 0.16 eV."}, "notes": ["Aligned by the mean electrostatic potential, HSE06's valence-band top lies 0.18 eV below r²SCAN's, and its conduction-band bottom 0.06 eV below r²SCAN's, whose gap is 0.45 eV with the supercell's settings. Unless it is said below, a deep level stays put while those edges move, so its depth changes by that edge's shift."], "caution": "Some of these results are doubtful; see the notes after them.", "structure": {"cell": {"a": 6.338}, "sites": [["Mg", "8c", 0.25, 0.25, 0.25], ["Si", "4a", 0, 0, 0]], "relaxed_in": "r²SCAN", "starting_structure": "a measured one from the Crystallography Open Database"}, "values": {"host_band_gap_eV": 0.56, "stable_charges": [0, -1], "transition_levels": [{"charges": "0/-1", "above_valence_band_eV": 0.11, "below_conduction_band_eV": 0.45, "kind": "probably a shallow acceptor"}], "formation_energy_with_fermi_level_at_valence_band_top_eV": {"0": 1.18, "-1": 1.29}, "formation_energy_with_fermi_level_in_mid_gap_eV": 1.01, "growth_for_these_energies": {"favours_the_defect": "most", "chemical_potentials_from_elements_at_0_K_eV": {"Al": -0.04, "Si": -0.61}, "in_equilibrium_with": ["elemental Mg", "solid Mg₃Al₂ from OQMD"]}, "unpaired_electrons": {"0": 1, "-1": 0}}, "ground_state": {"method": "r²SCAN", "program": "our DFT code", "energy_above_hull_meV_per_atom": 0, "magnetic_order": "none"}, "notes_on_the_results": {"notes": ["Charges from +3 to −1 were calculated, in a supercell of 48 atoms whose images lie 11.0 Å apart. There, at one mean-value k-point, away from Γ, VASP relaxed 14 defect structures with PBEsol, and then, with r²SCAN, the best at each charge that the defect held. A relaxation stops, often at its first step in the second functional, once it is predicted to gain under 4 meV more in the first or 8 meV in the second, and that gain is counted. One that runs out of steps may have up to 50 meV left. The size correction (after Kumagai and Oba) uses a static permittivity of 19.7.", "With r²SCAN, VASP also relaxed the states that are stable or nearly so in a larger supercell, of 108 atoms whose images lie 14.2 Å apart, and corrected them likewise. That changed their energies by −0.20 eV at +1, −0.14 eV at 0 and +0.02 eV at −1. The results include those changes, while the structures and any other state's energy are the first cell's. Counting from the valence-band top, the first cell alone gave (0/−1) not settled.", "At a charge of 0 the hole has a wide orbital made of the band's own states, so that hole's energy is counted from the valence-band top, and moves with it from r²SCAN to HSE06.", "At a charge of −1, it has 8 Mg at 2.76 Å, where Si had 8 Mg at 2.74 Å. At a charge of 0, with one unpaired electron and 58% of the atoms' spin on one Al and three Si, it has 8 Mg at 2.78 Å, where Si had 8 Mg at 2.74 Å.", "Not every starting structure settled in the search for a distortion that traps a hole at a charge of −1, so a lower state at a charge of 0 may have been missed.", "With the Fermi level at the valence-band top, the formation energy is 2.68 eV at a charge of +3, 2.05 eV at +2 and 1.33 eV at +1. By these runs those charges are never stable, and in a larger cell the defect may not keep them.", "The level (0/−1) is probably shallow, since nearly all of its depth is the correction for the cell's size. Only the nearest neighbours are listed, so longer bonds may be left out.", "The remaining notes are on the crystal's structure and ground state.", "In r²SCAN, a gap as narrow as this crystal's is often half the real one, or less."]}, "run_times": {"this_property": ["Our DFT code, r²SCAN single point (3 atoms, 5×5×5 k-mesh): 4 s on 4 vCPUs (AMD EPYC).", "Our DFT code, HSE06 single point with band energies (3 atoms, 6×6×6 k-mesh, bands at 1 k-point): 7 s on 16 vCPUs (AMD EPYC).", "Our DFT code, r²SCAN single point with band energies (3 atoms, 7×7×7 k-mesh, bands at 4 k-points): 4 s on 4 vCPUs (AMD EPYC).", "Our DFT code, r²SCAN DFPT Γ-point phonons, permittivity and Born charges with their ground state (3 atoms, 6×6×6 k-mesh, 9×9×9 k-mesh for the density and further k-points of its own for the field's response): 16 s on 4 vCPUs (AMD EPYC).", "pydefect, finite-size charge corrections, 18 runs: 2 to 3 s each on 4 vCPUs (AMD EPYC), summing to 47 s.", "Its runs, timed or not, include those on the perfect crystal, and any on an element, but not those behind its hull of competing phases."]}}